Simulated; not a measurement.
{"series": "Adatoms on W(110) with Sn in a quarter of its top layer", "what_changes": "the adatom", "about": "These values are gathered from the members' own records, and the series may have further members that aren't given here. A pair of members is compared in the methods that have both. The methods disagree on it if two put it in opposite orders, each by more than any stated margin, and it's otherwise too close to tell if one is within that margin. Signs are counted likewise. A percentage is null where the mean size is within the margin. Agreement between methods doesn't show that they're right.", "quantities": [{"quantity": "barrier for hopping, in the easiest direction, in eV", "methods_and_checks": ["Plane-wave PAW in the DFT code. Sites and paths were searched on a learned potential that was corrected to each member's first method, and were converged in every semilocal one, while any hybrid's values are single points. A barrier for hopping is the highest saddle on the lowest route that was found from the adatom's lowest site to a copy of it, less that site's energy. On flat faces, mostly of metals, r²SCAN+rVV10's barriers have a median error of 26% against 87 measurements, which misses our mark of 20%. No strained, capped, alloyed or partly covered metal was among them."], "members": [{"member": "Cu", "r²SCAN+rVV10": 0.81, "PBEsol": 0.818, "RPBE": 0.659}, {"member": "Mo", "r²SCAN+rVV10": 1.822, "PBEsol": 1.905, "RPBE": 1.768}, {"member": "Ru", "r²SCAN+rVV10": 1.511, "PBEsol": 1.498, "RPBE": 1.369}, {"member": "W", "r²SCAN+rVV10": 2.331, "PBEsol": 2.288, "RPBE": 2.168}], "agreement": {"margin": 0.02, "all methods": {"on_each_member's_sign": {"agree": 4, "disagree": 0}, "on_each_pair's_order": {"agree": 6, "disagree": 0}}, "PBEsol against r²SCAN+rVV10": {"on_each_member's_sign": {"agree": 4, "disagree": 0}, "on_each_pair's_order": {"agree": 6, "disagree": 0}, "mean_difference": 0.00875, "mean_absolute_difference_as_percent_of_the_mean_size": 2.3, "mean_absolute_difference_in_changes_between_members_as_percent_of_their_mean_size": 8.2}, "RPBE against r²SCAN+rVV10": {"on_each_member's_sign": {"agree": 4, "disagree": 0}, "on_each_pair's_order": {"agree": 6, "disagree": 0}, "mean_difference": -0.127, "mean_absolute_difference_as_percent_of_the_mean_size": 7.9, "mean_absolute_difference_in_changes_between_members_as_percent_of_their_mean_size": 6.9}}}, {"quantity": "adsorption energy, in eV", "methods_and_checks": ["Plane-wave PAW in the DFT code. Sites and paths were searched on a learned potential that was corrected to each member's first method, and were converged in every semilocal one, while any hybrid's values are single points. An adsorption energy is from the clean slab and the free atom, and is negative where the atom binds. Against 26 measured adsorption energies of metal atoms, nearly all on metals, r²SCAN+rVV10's median error is 26% (0.53 eV; always guessing the measured median gives 15%), and it binds too strongly in 21. That misses our mark of 10%."], "members": [{"member": "Cu", "r²SCAN+rVV10": -3.586, "PBEsol": -3.598, "RPBE": -2.763}, {"member": "Mo", "r²SCAN+rVV10": -4.314, "PBEsol": -5.379, "RPBE": -4.209}, {"member": "Ru", "r²SCAN+rVV10": -5.681, "PBEsol": -6.671, "RPBE": -5.269}, {"member": "W", "r²SCAN+rVV10": -5.858, "PBEsol": -6.694, "RPBE": -5.482}], "agreement": {"margin": 0.02, "all methods": {"on_each_member's_sign": {"agree": 4, "disagree": 0}, "on_each_pair's_order": {"agree": 6, "disagree": 0}}, "PBEsol against r²SCAN+rVV10": {"on_each_member's_sign": {"agree": 4, "disagree": 0}, "on_each_pair's_order": {"agree": 6, "disagree": 0}, "mean_difference": -0.726, "mean_absolute_difference_as_percent_of_the_mean_size": 14.9, "mean_absolute_difference_in_changes_between_members_as_percent_of_their_mean_size": 40.5}, "RPBE against r²SCAN+rVV10": {"on_each_member's_sign": {"agree": 4, "disagree": 0}, "on_each_pair's_order": {"agree": 6, "disagree": 0}, "mean_difference": 0.429, "mean_absolute_difference_as_percent_of_the_mean_size": 8.8, "mean_absolute_difference_in_changes_between_members_as_percent_of_their_mean_size": 26.8}}}, {"quantity": "barrier for exchange with a surface atom, in eV", "methods_and_checks": ["Plane-wave PAW in the DFT code. Sites and paths were searched on a learned potential that was corrected to each member's first method, and were converged in every semilocal one, while any hybrid's values are single points. In an exchange the adatom takes a surface atom's place, and that atom becomes the adatom. On flat faces, mostly of metals, r²SCAN+rVV10's barriers have a median error of 26% against 87 measurements, which misses our mark of 20%. No strained, capped, alloyed or partly covered metal was among them."], "members": [{"member": "Mo", "r²SCAN+rVV10": 2.025, "PBEsol": 2.104, "RPBE": 1.841}, {"member": "Ru", "r²SCAN+rVV10": 1.678, "PBEsol": 1.782, "RPBE": 1.519}, {"member": "W", "r²SCAN+rVV10": 2.019, "PBEsol": 2.096, "RPBE": 1.816}], "agreement": {"margin": 0.02, "all methods": {"on_each_member's_sign": {"agree": 3, "disagree": 0}, "on_each_pair's_order": {"agree": 2, "disagree": 0, "too_close_to_tell": 1}}, "PBEsol against r²SCAN+rVV10": {"on_each_member's_sign": {"agree": 3, "disagree": 0}, "on_each_pair's_order": {"agree": 2, "disagree": 0, "too_close_to_tell": 1}, "mean_difference": 0.0867, "mean_absolute_difference_as_percent_of_the_mean_size": 4.5, "mean_absolute_difference_in_changes_between_members_as_percent_of_their_mean_size": 7.8}, "RPBE against r²SCAN+rVV10": {"on_each_member's_sign": {"agree": 3, "disagree": 0}, "on_each_pair's_order": {"agree": 2, "disagree": 0, "too_close_to_tell": 1}, "mean_difference": -0.182, "mean_absolute_difference_as_percent_of_the_mean_size": 9.5, "mean_absolute_difference_in_changes_between_members_as_percent_of_their_mean_size": 12.7}}}]}